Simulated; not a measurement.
{"formula": "Ca3P3N7", "space_group": "P2/c", "property": "lattice thermal conductivity", "of": {"temperature_K": 300}, "method": {"name": "the phonons' Boltzmann equation with three-phonon, four-phonon and isotope scattering, and wave-like tunnelling between branches, on forces from r²SCAN", "program": "The DFT code, phono3py 4.13 and FourPhonon 1.3, with our own scripts for the force constants", "known_error": "In our test of r²SCAN near 300 K on 7 crystals with such strongly damped phonons, it was typically a factor of 1.4 from the measured value, and mostly too low."}, "notes": ["The crystal is taken as perfectly ordered, and any mixing of its elements on one kind of site, as in a solid solution, would usually lower the conductivity, and greatly if their masses differ widely.", "The conductivity is a mean over directions, for the perfect lattice as it is at 0 K, whether or not that survives to this temperature.", "The force constants were fitted to the forces in 70 randomly displaced supercells, with Born charges found by perturbation theory with r²SCAN.", "The strongest bonds set the cubic forces' share, which says little of a loosely held atom.", "The carriers' medians are weighted by the heat that each mode carries, and that of the free path needn't be the product of the other two. These medians follow whichever modes still carry the heat, so more scattering can raise them.", "The carriers' speed along a direction is only its part that way, and the figures that name no direction are of the mean.", "Branches are counted from the lowest at each wavevector.", "The phonons' mesh has 175 wavevectors, and a listed mode's share of the heat is that of all its equivalent wavevectors together. The modes nearest Γ also stand for the longer waves that the mesh misses, so their shares, and those of the lowest frequencies, depend on the mesh. The four-phonon rates are sampled at random, so the lifetime and share of a mode that is scattered mostly that way can be far off.", "Tunnelling between branches is in the conductivity, and is left out of the shares of the heat and of the medians.", "An element's sites are numbered in the order in which the structure lists them.", "Wavevectors q are in the reciprocal axes of the conventional cell.", "The remaining notes are on the crystal's structure and ground state.", "The gap in r²SCAN is typically 20 to 30% too narrow, by our tests."], "caution": "Some of these results are doubtful; see the notes after them.", "structure": {"cell": {"a": 6.635, "b": 7.141, "c": 7.005, "beta": 104.67}, "sites": [["Ca", "2e", 0, 0.0276, 0.25], ["Ca", "4g", 0.2328, 0.4011, 0.935], ["P", "2f", 0.5, 0.1419, 0.25], ["P", "4g", 0.3197, 0.2102, 0.5754], ["N", "2f", 0.5, 0.6954, 0.25], ["N", "4g", 0.0969, 0.2886, 0.5728], ["N", "4g", 0.3192, 0.0196, 0.0976], ["N", "4g", 0.3791, 0.2805, 0.3684]], "relaxed_in": "r²SCAN", "starting_structure": "a guess, made by putting other elements into another crystal's structure, and relaxing or resizing it with learned potentials"}, "values": {"conductivity_W_per_m_K": 1.9, "conductivity_by_axis_W_per_m_K": {"a": 2.0, "b": 0.95, "c": 2.8}, "principal_conductivities_W_per_m_K": [0.95, 1.7, 2.9], "isotopically_pure_conductivity_W_per_m_K": 1.9, "conductivity_in_100_nm_grains_W_per_m_K": 1.8, "conductivity_by_axis_within_one_100_nm_grain_W_per_m_K": {"a": 1.9, "b": 0.89, "c": 2.7}, "frequency_below_which_heat_is_carried_in_100_nm_grains_cm-1": {"50%": 122, "90%": 593}, "percent_of_heat_by_the_lowest_three_branches_in_100_nm_grains": 40, "lattice_thermal_diffusivity_mm2_per_s": 0.86, "isochoric_heat_capacity_MJ_per_m3_K": 2.17, "heat_carriers": {"median_free_path_nm": 2.5, "median_speed_km_per_s": 3.1, "median_lifetime_ps": 0.91, "percent_of_heat_capacity_that_carries_half_the_heat": 2.8}, "heat_carriers_along_the_best_direction": {"median_speed_km_per_s": 2.4, "median_lifetime_ps": 0.83, "percent_of_heat_capacity_that_carries_half_the_heat": 3.3}, "heat_carriers_along_the_worst_direction": {"median_speed_km_per_s": 1.9, "median_lifetime_ps": 1.4, "percent_of_heat_capacity_that_carries_half_the_heat": 0.22}, "frequency_below_which_heat_is_carried_cm-1": {"50%": 103, "90%": 592}, "percent_of_heat_by_frequency_cm-1": {"0 to 100": 49, "100 to 200": 14, "200 to 300": 8, "300 to 400": 5, "400 to 500": 5, "500 to 600": 10, "600 to 700": 1, "700 to 800": 4, "over 800": 3}, "percent_of_heat_by_branch": {"1": 21, "2": 16, "3": 8, "4": 3, "5": 4, "6": 2, "7 to 78": 47}, "modes_that_carry_the_most_heat": [{"branch": 2, "at": "q = (0, 0, 1/5)", "equivalent_wavevectors": 2, "frequency_cm-1": 47, "speed_km_per_s": 5.6, "lifetime_ps": 5.5, "percent_of_heat": 4.2}, {"branch": 3, "at": "q = (0, 1/5, 0)", "equivalent_wavevectors": 2, "frequency_cm-1": 64, "speed_km_per_s": 6.2, "lifetime_ps": 3.6, "percent_of_heat": 3.3}, {"branch": 1, "at": "q = (0, 0, 1/5)", "equivalent_wavevectors": 2, "frequency_cm-1": 34, "speed_km_per_s": 4.3, "lifetime_ps": 7.3, "percent_of_heat": 3.3}, {"branch": 2, "at": "q = (1/7, 0, −1/5)", "equivalent_wavevectors": 2, "frequency_cm-1": 45, "speed_km_per_s": 4.3, "lifetime_ps": 6.8, "percent_of_heat": 3.0}, {"branch": 1, "at": "q = (1/7, 0, 0)", "equivalent_wavevectors": 2, "frequency_cm-1": 27, "speed_km_per_s": 4.3, "lifetime_ps": 9.3, "percent_of_heat": 2.9}, {"branch": 1, "at": "q = (0, 1/5, 1/5)", "equivalent_wavevectors": 4, "frequency_cm-1": 47, "speed_km_per_s": 3.2, "lifetime_ps": 6.0, "percent_of_heat": 2.4}, {"branch": 1, "at": "q = (1/7, 0, −1/5)", "equivalent_wavevectors": 2, "frequency_cm-1": 44, "speed_km_per_s": 4.1, "lifetime_ps": 4.9, "percent_of_heat": 1.9}, {"branch": 1, "at": "q = (1/7, 0, 1/5)", "equivalent_wavevectors": 2, "frequency_cm-1": 49, "speed_km_per_s": 4.7, "lifetime_ps": 4.7, "percent_of_heat": 1.8}], "heat_capacity_weighted_anharmonic_linewidth_percent_of_frequency": 6.5, "cubic_forces_at_classical_thermal_displacements_percent_of_harmonic": 12, "four_phonon_percent_of_heat_carrying_phonons_scattering": 19, "tunnelling_percent_of_conductivity": 35}, "ground_state": {"method": "r²SCAN", "program": "dft", "energy_above_hull_meV_per_atom": 16, "magnetic_order": "none"}, "notes_on_the_results": {"notes": ["The direction of the lowest principal value lies along b.", "The conductivity would be 22% higher without four-phonon scattering, and 1% lower in the relaxation-time approximation.", "Our own correction for the longest sound waves, which phono3py's mesh samples poorly, gives 9% of the conductivity.", "The grains' walls are taken to scatter every phonon. The conductivity in grains includes 0.65 W/(m K) of tunnelling, which was calculated again with the walls' scattering added to the modes' widths. The values by axis within one grain include tunnelling.", "Tunnelling isn't calculated again for the mean values without four-phonon scattering and with one isotope of each element, but is held at 0.65 W/(m K).", "By the fitted force constants, the lowest optical mode at Γ is 80 cm⁻¹, with 73% of its kinetic energy on N (42% on N4 and 18% on N2) and 20% on P (11% on P2); and the lowest mode of the waves that double the cell, at q = (0, 1/2, 0), is 14 cm⁻¹, with 61% of its kinetic energy on N (28% on N4 and 25% on N2), 22% on P (11% on P2 and 10% on P1) and 17% on Ca (17% on Ca2). Under 40 cm⁻¹ the fit can be off by tens of cm⁻¹, and can hide a weak instability. A mode can be low because its atoms are heavy, so these shares needn't show which atom is held most loosely.", "At 300 K its phonons are strongly damped. Heat then also shifts their frequencies, which is left out, and can change the value by a third or more.", "In its harmonic spectrum, by frozen waves, a mode at Γ or on the zone's boundary is too soft, beside the calculation's noise, to be sure of its frequency or that it's real."]}, "run_times": {"this_property": ["Drawing of randomly displaced supercells: 3 s on 4 vCPUs (Intel Xeon).", "r²SCAN single point, 74 runs: from 7 s (78 atoms, 4 k-points) to 35 s (130 atoms, 2×2×2 k-mesh) on 16 vCPUs (AMD EPYC), summing to 18 min.", "r²SCAN DFPT permittivity and Born charges with their ground state (26 atoms, 36 k-points, further k-points of its own for the field's response): 13 s on 16 vCPUs (AMD EPYC).", "phono3py and FourPhonon, phonon Boltzmann transport with three-phonon scattering and randomly sampled four-phonon processes, after a fit of force constants to given forces (26 atoms, 175 three-phonon q-points): 6.8 min on 16 vCPUs (AMD EPYC).", "Together these used 6.8 vCPU-hours."]}}